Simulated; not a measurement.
{"formula": "Ag3Sc2SnSe6", "space_group": "C2/m", "property": "orbital make-up of the electronic states", "method": {"name": "r²SCAN, with Löwdin's projections of the states", "program": "our DFT code", "known_error": "In our tests on 61 crystals, our DFT code and VASP agreed within 0.05 eV on a centre and 1 point on a share nine times in ten, but another choice of orbitals often changes a share by 10 to 60% of itself, and typically moves a centre by 0.1 eV, or by 0.3 for an early metal's d and 0.7 for a metal's p."}, "notes": ["Our DFT code projects the states on free atoms' orbitals, made orthogonal by Löwdin's method, and our own script averages over energy, so counts and shares are approximate.", "A shell's centre is the mean energy of the middle 80% of its filled states, over all its element's atoms, and its marks are the means around their 10% and 90% points. Its count includes its share of the bonds, so a formally empty shell has one too.", "Energies are from the Fermi level, and states are counted down to −12 eV, or −17 for Sc 3d, Sn 5s, Sn 5p and Se 4p. A shell may have gaps between its marks, so its centre is a mean and needn't be a level. Weight in a distant band can pull a mark far out, and the centre too.", "Densities of states are of both spins, and are converged to about 5%, except beside narrow peaks and in dips. Those at the Fermi level are averaged over about 0.1 eV, so beside a steep edge they take in its tail.", "The rest of the states lies in shells that aren't named, such as most elements' outer s, or in no orbital, as between the atoms. Most metals' empty p shells aren't projected on, so their neighbours' counts and shares take in part of that weight.", "The d shell of Sc is wide enough to take in part of the neighbours' states, so its weight in the filled states and at the Fermi level can be too high.", "These states are calculated without spin–orbit coupling, which would split Se 4p and Sn 5p."], "structure": {"cell": {"a": 17.734, "b": 3.944, "c": 7.931, "beta": 103.38}, "sites": [["Ag", "2a", 0, 0, 0], ["Ag", "4i", 0.3316, 0, 0.6612], ["Sc", "4i", 0.3317, 0, 0.1603], ["Sn", "2c", 0, 0, 0.5], ["Se", "4i", 0.1648, 0, 0.5974], ["Se", "4i", 0.1744, 0, 0.08], ["Se", "4i", 0.4941, 0, 0.24]], "relaxed_in": "r²SCAN", "starting_structure": "a calculated one from the Alexandria database"}, "values": {"filled_shells": {"Ag 4d": {"electrons_per_atom": 9.9, "centre_eV": -3.73, "lower_mark_eV": -4.7, "upper_mark_eV": -2.1}, "Sc 3d": {"electrons_per_atom": 1.6, "centre_eV": null, "lower_mark_eV": null, "upper_mark_eV": -1.1}, "Sn 5s": {"electrons_per_atom": 1.6, "centre_eV": -6.42, "lower_mark_eV": -10.7, "upper_mark_eV": -0.8}, "Sn 5p": {"electrons_per_atom": 1.9, "centre_eV": null, "lower_mark_eV": null, "upper_mark_eV": -1.7}, "Se 4p": {"electrons_per_atom": 4.8, "centre_eV": -3.14, "lower_mark_eV": -5.2, "upper_mark_eV": -1.1}}, "states_at_the_fermi_level_per_eV_per_atom": 0.18, "mean_states_per_eV_per_atom_in_ranges_from_the_fermi_level": {"−1.5 to 0 eV": 0.45, "−0.3 to 0 eV": 0.18, "0 to 0.3 eV": 0.15, "0 to 1.5 eV": 0.18}, "shares_at_the_fermi_level_percent": {"Se 4p": 47, "Sn 5s": 22, "Sc 3d": 13, "Ag 4d": 7, "Sn 5p": 2, "the rest": 9}, "states_at_the_fermi_level_per_eV_per_atom_of_its_element": {"Ag 4d": 0.052, "Sc 3d": 0.15, "Sn 5s": 0.47, "Sn 5p": 0.036, "Se 4p": 0.17}}, "ground_state": {"method": "r²SCAN", "program": "our DFT code", "energy_above_hull_meV_per_atom": 47, "magnetic_order": "none"}, "notes_on_the_results": {"notes": ["Part of Sc 3d lies far down, among the s bands, which pull its lower mark down to −9.1 eV, and can pull its centre too, which comes out at −3.05 eV, so neither is given as a value.", "Part of Sn 5p lies far down, among the s bands, which pull its lower mark down to −13.4 eV, and can pull its centre too, which comes out at −5.38 eV, so neither is given as a value.", "Within 1.5 eV of the Fermi level the density of states, per eV and atom and averaged over about 0.1 eV, is highest (0.89) at −1.40 eV. Unaveraged, it is under 0.002, as in a gap or a very light band, from about +0.82 to +1.07 eV."]}, "run_times": {"this_property": ["Our DFT code, r²SCAN single point with density of states (12 atoms, 405 k-points, 2,601-point k-mesh for the density of states): 4.1 min on 16 vCPUs (Intel Xeon)."]}}